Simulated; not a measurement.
{"formula": "Ta2NbIr", "space_group": "Ama2", "property": "orbital make-up of the electronic states", "method": {"name": "r²SCAN, with Löwdin's projections of the states", "program": "our DFT code", "known_error": "In our tests on 61 crystals, our DFT code and VASP agreed within 0.05 eV on a centre and 1 point on a share nine times in ten, but another choice of orbitals often changes a share by 10 to 60% of itself, and typically moves a centre by 0.1 eV, or by 0.3 for an early metal's d and 0.7 for a metal's p."}, "notes": ["Our DFT code projects the states on free atoms' orbitals, made orthogonal by Löwdin's method, and our own script averages over energy, so counts and shares are approximate.", "A shell's centre is the mean energy of the middle 80% of its filled states, over all its element's atoms, and its marks are the means around their 10% and 90% points. Its count includes its share of the bonds, so a formally empty shell has one too.", "Energies are from the Fermi level, and states are counted down to −12 eV, or −17 for Ta 5d and Nb 4d. A shell may have gaps between its marks, so its centre is a mean and needn't be a level. Weight in a distant band can pull a mark far out, and the centre too.", "Densities of states are of both spins, and are converged to about 5%, except beside narrow peaks and in dips. Those at the Fermi level are averaged over about 0.1 eV, so beside a steep edge they take in its tail.", "The rest of the states lies in shells that aren't named, such as most elements' outer s, or in no orbital, as between the atoms. Most metals' empty p shells aren't projected on, so their neighbours' counts and shares take in part of that weight.", "These states are calculated without spin–orbit coupling, which would split Ir 5d and Ta 5d."], "structure": {"cell": {"a": 5.159, "b": 7.263, "c": 7.263}, "sites": [["Ta", "4a", 0, 0, 0], ["Ta", "4b", 0.25, 0.125, 0.3744], ["Nb", "4b", 0.25, 0.3747, 0.1247], ["Ir", "4b", 0.25, 0.2517, 0.7497]], "relaxed_in": "r²SCAN", "starting_structure": "a calculated one from the Open Quantum Materials Database"}, "values": {"filled_shells": {"Ta 5d": {"electrons_per_atom": 4.0, "centre_eV": -2.59, "lower_mark_eV": -5.1, "upper_mark_eV": -0.8}, "Nb 4d": {"electrons_per_atom": 4.3, "centre_eV": -2.57, "lower_mark_eV": -5.1, "upper_mark_eV": -0.8}, "Ir 5d": {"electrons_per_atom": 7.8, "centre_eV": -3.7, "lower_mark_eV": -5.1, "upper_mark_eV": -1.7}}, "states_at_the_fermi_level_per_eV_per_atom": 0.37, "mean_states_per_eV_per_atom_in_ranges_from_the_fermi_level": {"−1.5 to 0 eV": 0.76, "−0.3 to 0 eV": 0.36, "0 to 0.3 eV": 0.56, "0 to 1.5 eV": 0.88}, "shares_at_the_fermi_level_percent": {"Ta 5d": 44, "Nb 4d": 28, "Ir 5d": 16, "the rest": 12}, "states_at_the_fermi_level_per_eV_per_atom_of_its_element": {"Ta 5d": 0.32, "Nb 4d": 0.42, "Ir 5d": 0.23}}, "ground_state": {"method": "r²SCAN", "program": "our DFT code", "energy_above_hull_meV_per_atom": 0, "magnetic_order": "none"}, "notes_on_the_results": {"notes": ["Within 1.5 eV of the Fermi level the density of states, per eV and atom and averaged over about 0.1 eV, is highest (1.20) at −1.10 eV. It stays above half of that from −2.43 to −0.83 eV, which reaches beyond those 1.5 eV. Within 1.5 eV of the Fermi level it is lowest (0.36) at −0.15 eV."]}, "run_times": {"this_property": ["Our DFT code, r²SCAN single point with density of states (8 atoms, 7×7×7 k-mesh, 13×13×13 k-mesh for the density of states): 26 s on 16 vCPUs (AMD EPYC)."]}}